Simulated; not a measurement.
{"formula": "LaSi2", "space_group": "I4_1/amd", "property": "the band gap in the modified Becke–Johnson potential, a semilocal stand-in for a hybrid", "method": {"name": "the mBJ potential, starting from the crystal as relaxed in r²SCAN", "program": "VASP 6.6.1", "run_in": "mBJ", "in_general": "Tran and Blaha's potential (2009) is made for gaps. It is self-consistent on the ground state's structure and magnetic order, without spin–orbit coupling. In our tests against measured gaps, it erred by 0.2 eV without bias for 29 common s–p semiconductors, where r²SCAN was 0.55 too low. mBJ averaged 0.7 too low for wide-gap insulators, 0.4 for empty d shells and 1.3 for copper(I). Open d shells can be far off. VASP gives the potential and its levels, and our own scripts find the band edges.", "caveats": ["The authors of mBJ fitted its two parameters to the measured band gaps of 23 solids, and this crystal may have been among them."]}, "structure": {"origin_choice": 2, "cell": {"a": 4.381, "c": 13.667}, "sites": [["La", "4a", 0, 0.75, 0.125], ["Si", "8e", 0, 0.25, 0.2897]], "relaxed_in": "r²SCAN", "starting_structure": "a calculated one from the Materials Project"}, "values": {"band_gap_in_mBJ_in_eV": 0, "excess_of_the_least_direct_gap_over_the_band_gap_in_mBJ_in_eV": null}, "notes_on_the_results": {"notes": ["Band gap in mBJ, by VASP, on the structure that r²SCAN gave: none, so it is a metal.", "The potential's strength c, which follows from the cell's mean of |∇ρ|/ρ, is 1.07. Becke and Johnson's own potential has c = 1.", "Band gap in r²SCAN itself, by our DFT code in the ground state: none, so it is a metal."]}, "run_times": {"this_calculation": ["VASP, mBJ ground state and band-edge search (6 atoms, 200 k-points): 80 s on 16 vCPUs (Intel Xeon)."]}}